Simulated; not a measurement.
{"formula": "C36H30As2N2O4Pd", "space_group": "P-1", "property": "refractive index and optical absorption", "method": {"name": "r²SCAN+rVV10 by independent particles, moved to HSE06's gap, without excitons, local fields, phonons or spin–orbit coupling", "program": "dft", "known_error": "In our tests on three crystals of molecules or rare-gas atoms the refractive index was 6 to 9% too high, partly because their relaxed cells are denser than the measured ones."}, "notes": ["If this gap lies between the filled and the empty d levels of Pd, excitations within that shell can absorb light far below it.", "The onsets rest on HSE06's gap, which is too narrow in such crystals, and leave out excitons, which lower a real edge and so take back much of that error, or reverse it. In our two tests, that gap lay 0.3 and 0.4 eV above the measured edge of absorption.", "The remaining notes are on the crystal's structure and ground state.", "In a crystal of molecules, the gap in r²SCAN+rVV10 was typically 35 to 45% narrower than by G₀W₀ in our tests."], "structure": {"cell": {"a": 9.475, "b": 9.909, "c": 10.051, "alpha": 112.36, "beta": 90.4, "gamma": 115.2}, "sites": [["N", "2i", 0.2083, 0.145, 0.9639], ["H", "2i", 0.0404, 0.2848, 0.7928], ["H", "2i", 0.0514, 0.0234, 0.3361], ["H", "2i", 0.1192, 0.5341, 0.752], ["H", "2i", 0.0903, 0.767, 0.5056], ["H", "2i", 0.2016, 0.0692, 0.5659], ["H", "2i", 0.2191, 0.8415, 0.1403], ["H", "2i", 0.2936, 0.5447, 0.4579], ["H", "2i", 0.295, 0.8468, 0.9285], ["H", "2i", 0.3179, 0.458, 0.1422], ["H", "2i", 0.3536, 0.8428, 0.4383], ["H", "2i", 0.396, 0.3492, 0.739], ["H", "2i", 0.3993, 0.7123, 0.1077], ["H", "2i", 0.4478, 0.5872, 0.6822], ["H", "2i", 0.4121, 0.0806, 0.3852], ["H", "2i", 0.4437, 0.0843, 0.1418], ["Pd", "1a", 0, 0, 0], ["C", "2i", 0.006, 0.4816, 0.7833], ["C", "2i", 0.0392, 0.6605, 0.195], ["C", "2i", 0.0942, 0.4455, 0.1981], ["C", "2i", 0.1382, 0.1468, 0.4123], ["C", "2i", 0.1628, 0.2818, 0.3839], ["C", "2i", 0.1756, 0.8031, 0.7218], ["C", "2i", 0.1847, 0.7301, 0.1562], ["C", "2i", 0.1923, 0.8017, 0.5839], ["C", "2i", 0.222, 0.1724, 0.5409], ["C", "2i", 0.2399, 0.5149, 0.158], ["C", "2i", 0.2738, 0.4402, 0.4804], ["C", "2i", 0.2855, 0.658, 0.138], ["C", "2i", 0.3075, 0.8465, 0.8213], ["C", "2i", 0.3328, 0.331, 0.6384], ["C", "2i", 0.3413, 0.8453, 0.5462], ["C", "2i", 0.36, 0.4641, 0.6074], ["C", "2i", 0.4555, 0.8879, 0.7825], ["C", "2i", 0.4725, 0.8883, 0.6453], ["As", "2i", 0.0249, 0.2392, 0.2149], ["O", "2i", 0.2074, 0.1765, 0.8569], ["O", "2i", 0.3332, 0.2026, 0.0511]], "relaxed_in": "r²SCAN+rVV10", "starting_structure": "a measured one from the Crystallography Open Database"}, "values": {"refractive_index_at_long_wavelengths": 1.86, "electronic_permittivity": 3.45, "refractive_index_at_589_nm": 1.92, "refractive_index_at_589_nm_by_polarisation": {"at 49° from b": 1.84, "at 42° from a": 1.94, "at 50° from c": 1.98}, "birefringence_at_long_wavelengths": 0.13, "birefringence_at_589_nm": 0.14, "abbe_number": 18, "onset_of_direct_absorption_at_1_per_μm_eV": 3.95, "onset_above_band_gap_eV": 0.11, "onset_of_direct_absorption_at_10_per_μm_eV": 3.95, "direct_absorption_at_589_nm_per_μm": 0, "efficiency_of_an_ideal_solar_cell_0.5_μm_thick_by_direct_absorption_percent": 0.0}, "ground_state": {"method": "r²SCAN+rVV10", "program": "dft", "energy_above_hull_meV_per_atom": 294, "magnetic_order": "none"}, "notes_on_the_results": {"notes": ["Every transition is moved up by 0.91 eV, which makes the least direct gap 3.95 eV, as in HSE06. The band gap in HSE06 is 3.83 eV, and without phonons nothing is absorbed between the two.", "The transition across r²SCAN+rVV10's least direct gap, at Γ, is weak: its Kane energy 2|p|²/m is 0.77 eV, as a mean over polarisations. That is summed over the 2 transitions within about 0.03 eV of the lowest. The first transition at that point whose mean Kane energy is 1 eV or more lies 0.25 eV higher. But absorption is strong just above that gap, so the transition across the least direct gap doesn't describe the edge.", "Some polarisation reaches 1 per μm at 3.95 eV, and at 4.22 eV all of them do, a spread of 0.27 eV. The first polarisation lies at 57° from b and the last at 36° from c, 43° apart. In between, the strongest absorption falls back to 1.2 per μm, at 4.13 eV.", "Up to 11 eV, the mean ε₂, smoothed by 0.1 eV, has peaks of 2.6 at 4.2 eV, 8.0 at 6.1 eV and 1.0 at 7.5 eV."]}, "run_times": {"this_property": ["HSE06 single point with band energies (75 atoms, 12 k-points, bands at 6 k-points): 66 s on 32 vCPUs (Intel Xeon).", "r²SCAN+rVV10 single point with independent-particle optics (75 atoms, 3×3×3 k-mesh, 317 bands, k·p interpolation between the k-points): 2.8 min on 16 vCPUs (Intel Xeon).", "r²SCAN+rVV10 single point with independent-particle optics (75 atoms, 3×3×3 k-mesh, 1 k-point for the optics, 111 empty bands): 56 s on 16 vCPUs (Intel Xeon).", "Together these used 95 vCPU-minutes."]}}